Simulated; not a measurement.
{"formula": "PdSnAs", "space_group": "F-43m", "property": "plasma frequency and Fermi velocity", "method": {"name": "r²SCAN", "program": "The DFT code and BoltzTraP2 26.3.1", "known_error": "In our tests on 28 metals, its plasma frequencies missed the measured ones by 13% in the median and were mostly too high, most of all in the magnets Fe and FeSn, at 1.7 and 2.6 times the measured."}, "notes": ["BoltzTraP2 interpolated the bands from 120 irreducible k-points. The sums over the Fermi surface are at 300 K, without spin–orbit coupling. The plasma frequency is Drude's, unscreened. All electrons are taken to have one mean free path λ, which isn't calculated. Correlations that make electrons heavier are left out."], "values": {"plasma_frequency_eV": 6.14, "rms_fermi_velocity_1e5_m_per_s": 7.16, "resistivity_times_mean_free_path_1e-16_ohm_m2": 9.92}, "structure": {"cell": {"a": 6.313}, "sites": [["Pd", "4a", 0, 0, 0], ["Sn", "4c", 0.25, 0.25, 0.25], ["As", "4d", 0.75, 0.75, 0.75]], "relaxed_in": "r²SCAN", "starting_structure": "a calculated one from the Alexandria database"}, "ground_state": {"method": "r²SCAN", "program": "dft", "energy_above_hull_meV_per_atom": 150, "magnetic_order": "none"}, "notes_on_the_results": {"notes": ["On their own k-mesh, these sums have 0.59 states per eV and atom at the Fermi level.", "The remaining notes are on the crystal's structure and ground state.", "Another structure of this formula, one from Alexandria in space group P2_1/c, lies 137 meV per atom below the crystal."]}, "run_times": {"this_property": ["r²SCAN single point with band energies, 3 runs (3 atoms, 9×9×9 k-mesh): from 10 s (bands at 56 k-points) to 24 s (bands at 320 k-points) on 4 vCPUs (Intel Xeon), summing to 47 s.", "BoltzTraP2, band interpolation and Boltzmann transport, 2 runs (3 atoms, 3 bands): 6 s (120 irreducible k-points) and 7 s (56 irreducible k-points) on 4 vCPUs (AMD EPYC).", "Together these used 4.0 vCPU-minutes."]}}